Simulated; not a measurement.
{"formula": "Mn3VO6", "space_group": "Cmc2_1", "property": "refractive index and optical absorption", "method": {"name": "r²SCAN+U by independent particles, moved to HSE06's gap, without excitons, local fields, phonons or spin–orbit coupling", "program": "dft", "known_error": "We have no test on magnets, and in our tests on 54 other crystals with direct gaps over 1.2 eV, it missed the refractive index measured below the gap by 3% on average."}, "notes": ["In a magnet one shift for all transitions is crude, and those within an ion's own shell, which colour many such crystals, are missing.", "The onsets share the error of HSE06's gap. In our tests on 44 magnetic insulators of 3d metals, HSE06 missed the measured gap, mostly an edge of absorption, by 0.7 eV on average, and was usually too wide.", "Coordinates of k are in the reciprocal axes of the conventional cell.", "The remaining notes are on the crystal's structure and ground state.", "In our tests on oxides, the gap in r²SCAN with a U missed measured ones by 0.5 eV on average, and was about as often too wide as too narrow.", "r²SCAN+U can choose the wrong magnetic order, or give one to a crystal that really has none."], "structure": {"cell": {"a": 8.539, "b": 10.098, "c": 5.384}, "sites": [["Mn", "4a", 0, 0.0455, 0], ["Mn", "8b", 0.2032, 0.3765, 0.0528], ["V", "4a", 0, 0.3324, 0.5713], ["O", "4a", 0, 0.263, 0.8683], ["O", "4a", 0, 0.4996, 0.1143], ["O", "8b", 0.1505, 0.0083, 0.2565], ["O", "8b", 0.163, 0.2826, 0.4129]], "relaxed_in": "r²SCAN+U (U = 1.7 eV on Mn and 1 eV on V)", "starting_structure": "a calculated one from the Alexandria database"}, "values": {"refractive_index_at_long_wavelengths": 2.17, "electronic_permittivity": 4.72, "refractive_index_at_589_nm": 2.27, "refractive_index_at_589_nm_by_polarisation": {"along a": 2.29, "along b": 2.19, "along c": 2.33}, "birefringence_at_long_wavelengths": 0.123, "birefringence_at_589_nm": 0.139, "abbe_number": 15, "onset_of_direct_absorption_at_1_per_μm_eV": 3.08, "onset_above_band_gap_eV": 0.11, "onset_of_direct_absorption_at_10_per_μm_eV": 3.56, "direct_absorption_at_589_nm_per_μm": 0, "efficiency_of_an_ideal_solar_cell_0.5_μm_thick_by_direct_absorption_percent": 3.1}, "ground_state": {"method": "r²SCAN+U", "program": "dft", "energy_above_hull_meV_per_atom": 44, "magnetic_order": "antiferromagnetic"}, "notes_on_the_results": {"notes": ["Every transition is moved up by 1.22 eV, which makes the least direct gap 3.04 eV, as in HSE06. The band gap in HSE06 is 2.97 eV, and without phonons nothing is absorbed between the two.", "The transition across r²SCAN+U's least direct gap, at the zone-boundary point k = (0, 1, 0.5), is weak: its Kane energy 2|p|²/m is 0.07 eV, as a mean over polarisations (0.00 along a, 0.01 along b and 0.21 along c). No transition at that point up to 3.0 eV higher has a mean Kane energy of 1 eV.", "Some polarisation reaches 1 per μm at 3.04 eV, and at 3.43 eV all of them do, a spread of 0.39 eV. By axis, it is first reached at 3.17 eV along a, 3.36 eV along b and 3.04 eV along c. In between, the strongest absorption falls back to 0.93 per μm, at 3.36 eV.", "Up to 10 eV, the mean ε₂, smoothed by 0.1 eV, has peaks of 3.3 at 4.3 eV, 4.9 at 5.5 eV, 4.6 at 6.8 eV and 5.1 at 8.1 eV.", "Sunlight (AM1.5G) offers 2.0 mA/cm² above the band gap of 2.97 eV, of which a film 500 nm thick on a mirror, with no reflection at its front, absorbs 1.3 by direct transitions. With only the radiative loss of a perfect absorber with that gap, a film's efficiency would be 3.1%."]}, "run_times": {"this_property": ["HSE06 single point with band energies (20 atoms, 32 k-points, bands at 2 k-points, spin-polarised): 63 s on 16 vCPUs (AMD EPYC).", "r²SCAN+U single point with independent-particle optics (20 atoms, 180 k-points, 45-point k-mesh for the optics, 188 bands, k·p interpolation between the k-points, spin-polarised): 2.0 min on 16 vCPUs (AMD EPYC).", "r²SCAN+U single point with independent-particle optics (20 atoms, 180 k-points, 1 k-point for the optics, 68 empty bands, spin-polarised): 98 s on 16 vCPUs (AMD EPYC).", "Together these used 75 vCPU-minutes."]}}